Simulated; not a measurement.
{"formula": "Ba2Cu(PO4)2", "space_group": "C2/m", "property": "effective masses", "method": {"name": "r²SCAN without spin–orbit coupling or phonons, as the bare bands' conductivity masses, averaged over each edge's carriers at 300 K", "program": "The DFT code and BoltzTraP2 26.3.1", "known_error": "We have no test on magnets or on bands as narrow as its electrons' and holes', whose masses depend strongly on the functional, and whose real carriers often hop as small polarons."}, "notes": ["A carrier's mass is the harmonic mean over directions.", "The distance to the next band is the least at one k-point, among the states within 0.1 eV of the edge.", "The masses are averaged over magnetic domains.", "The moments are held in their order, which a real crystal may have lost at 300 K. Another order, even of nearly the same energy, can halve or double a heavy mass.", "Values are capped at 50 mₑ. A heavier mass is only rough, and the interpolation's noise can make it far too light.", "The remaining notes are on the crystal's structure and ground state.", "r²SCAN can choose the wrong magnetic order, or give one to a crystal that really has none."], "caution": "Some of these results are doubtful; see the notes after them.", "structure": {"cell": {"a": 12.2, "b": 5.142, "c": 6.896, "beta": 105.62}, "sites": [["Ba", "4i", 0.3262, 0, 0.2855], ["Cu", "2a", 0, 0, 0], ["P", "4i", 0.3673, 0, 0.7987], ["O", "4i", 0.2456, 0, 0.6581], ["O", "4i", 0.4539, 0, 0.6769], ["O", "8j", 0.1215, 0.2561, 0.0622]], "relaxed_in": "r²SCAN", "starting_structure": "a calculated one from the Open Quantum Materials Database"}, "values": {"electron_mass_mₑ": 16, "electron_masses_by_direction_mₑ": {"along b": 7.0, "at 3° from a": 25, "at 3° from the normal to the ab plane": "over 50"}, "electron_density_of_states_mass_mₑ": 13, "effective_density_of_conduction_states_at_300_K_per_cm3": 1.2e+21, "distance_to_the_next_conduction_band_of_its_spin_eV": 2.69, "hole_mass_mₑ": 15, "hole_masses_by_direction_mₑ": {"at 7° from a": 8.7, "along b": 17, "at 7° from the normal to the ab plane": 32}, "hole_density_of_states_mass_mₑ": 11, "effective_density_of_valence_states_at_300_K_per_cm3": 9.5e+20, "distance_to_the_next_valence_band_of_its_spin_eV": 0.32}, "ground_state": {"method": "r²SCAN", "program": "dft", "energy_above_hull_meV_per_atom": 0, "magnetic_order": "antiferromagnetic"}, "notes_on_the_results": {"notes": ["Electrons: 7.03 mₑ along b, 24.6 at 3° from a and 250 at 3° from the normal to the ab plane, with a harmonic mean of 16.1. Their density-of-states mass, with all bands and valleys, is 13.4 mₑ. At the edge's own wavevector, the next band of its spin lies 3.65 eV higher. Among the states within 0.1 eV of the edge, that vertical distance falls to about 2.69 eV.", "The gap of these bands, 1.89 eV, is well under HSE06's, 4.16, but HSE06 can overstate the gaps of such compounds, so either may be the nearer.", "The magnetic cell is twice as large as the crystal's primitive cell. That folds the bands, so the next band can be the same one, brought from another wavevector.", "The remaining notes are on the crystal's structure and ground state.", "The crystal's relaxation began in space group P-1 with 13 atoms in the primitive cell, and ended within 0.03 Å of the higher symmetry of space group C2/m.", "Without a U, the gap in r²SCAN of a compound with moments on an open d shell can be several times too narrow."]}, "run_times": {"this_property": ["r²SCAN single point with band energies, 5 runs (26 atoms, 108 k-points, spin-polarised): from 30 s (bands at 2 k-points) to 98 s (bands at 219 k-points) on 16 vCPUs (AMD EPYC), summing to 5.7 min.", "BoltzTraP2, band interpolation and Boltzmann transport (26 atoms, 6 bands, 250 irreducible k-points): 4 s on 4 vCPUs (AMD EPYC).", "Together these used 91 vCPU-minutes."]}}